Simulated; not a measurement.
{"formula": "Nb2SnC", "space_group": "P6_3/mmc", "property": "relaxed structure and ground state", "method": {"name": "vdW-DF3-opt2", "program": "VASP 6.6.1", "in_general": "The crystal is relaxed with density functional theory in VASP, a plane-wave PAW code, using vdW-DF3-opt2, a nonlocal van der Waals functional, with spin. DFT starts from a learned potential's guess (PET-MAD or PET-OMat) where that lies near the starting structure, and from the starting structure too where the guess goes far. A few collinear magnetic orders are tried wherever a moment survives, and the relaxation keeps the starting symmetry unless such an order lowers it. All this is at 0 K, for perfectly ordered crystals, without zero-point energy, spin–orbit coupling or a Hubbard U. VASP gives the energies, forces and stresses, and our own optimiser moves the atoms and the cell, with the stress corrected for the finite cutoff."}, "values": {"volume_Å3_per_atom": 15.8, "density_g_per_cm3": 8.32, "formation_energy_eV_per_atom": -0.491, "band_gap_eV": 0.0, "magnetic_order": "none"}, "structure": {"cell": {"a": 3.255, "c": 13.776}, "sites": [["Nb", "4f", "1/3", "2/3", 0.5828], ["Sn", "2c", "1/3", "2/3", 0.25], ["C", "2a", 0, 0, 0]], "relaxed_in": "vdW-DF3-opt2", "starting_structure": "a calculated one from the Materials Project", "before_relaxation": {"space_group": "P6_3/mmc", "cell": {"a": 3.283, "c": 13.769}, "sites": [["Nb", "4f", "1/3", "2/3", 0.5833], ["Sn", "2c", "1/3", "2/3", 0.25], ["C", "2a", 0, 0, 0]]}}, "notes_on_the_results": {"notes": ["Relaxed Nb₂SnC: space group P6_3/mmc, 8 atoms in the primitive cell, 15.80 Å³ per atom, 8.32 g/cm³", "Neighbours: Nb has 3 C at 2.20 Å, 9 Nb (3 at 2.95 and 6 at 3.25 Å) and 3 Sn at 2.97 Å. Sn has 6 Nb at 2.97 Å and 6 Sn at 3.25 Å [anticuboctahedron]. C has 6 Nb at 2.20 Å [CNb₆ octahedron, angles 84 to 96°].", "Formation energy: −0.491 eV per atom, from bcc Nb (space group Im-3m), white Sn (space group I4_1/amd; vdW-DF3-opt2 puts this form 13 meV per atom lower than grey Sn) and graphite (space group P6_3/mmc).", "Magnetism: no moments. No lower state came from starting with parallel spins.", "Band gap (vdW-DF3-opt2): none, so it is a metal. The density of states at the Fermi level, averaged over about 0.1 eV, is 0.43 per eV per atom."]}, "run_times": {"this_calculation": ["VASP, vdW-DF3-opt2 single point, 4 runs (8 atoms): from 48 s (300 k-points, light settings) to 71 s (300 k-points, spin-polarised, light settings) on 16 vCPUs (AMD EPYC), summing to 4.0 min.", "The learned potential PET-OMat, finite-difference Hessian to precondition DFT's relaxation, 2 runs (8 atoms): 9 to 13 s each on 4 vCPUs (AMD EPYC).", "VASP, vdW-DF3-opt2 relaxation, 2 runs (8 atoms): 3.0 min (243 k-points, 4 steps) and 3.7 min (432 k-points, 3 steps) on 16 vCPUs (AMD EPYC).", "VASP, vdW-DF3-opt2 single point with band energies (8 atoms, 432 k-points, bands at 96 k-points): 1.8 min on 16 vCPUs (AMD EPYC).", "Together these used 3.4 vCPU-hours."]}}